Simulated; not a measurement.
{"formula": "Zr3PtS", "space_group": "Cmcm", "property": "optical response and colour of a metal", "method": {"name": "r²SCAN", "program": "dft", "known_error": "In our tests on 21 metals, its reflectance near 633 nm missed the measured one by 4 percentage points in the median, but by 19 to 28 in copper, TiN and AuAl₂, and in an earlier test by 38 in VN."}, "notes": ["The spectrum is that of independent particles, without local fields or spin–orbit coupling. The free electrons' damping isn't calculated, but taken as 0.1 eV. The transitions between bands are smeared by 0.1 eV, and their lifetimes, which would smooth peaks and dips, are left out.", "A reflectance is a flat surface's at normal incidence, and the colour is that of its mirror reflection in daylight. They and ε are means over polarisations. The film is free-standing and has that mean ε, and the sunlight is AM1.5G. The sphere is far smaller than the wavelength, and a value for a range is a mean over photon energy.", "The lowest plasmon is taken as the first energy at which ε₁ rises through zero with an ε₂ under 2, or under 5 if that zero is sharp. The strongest peak of energy loss can lie far higher. Over 8 eV ε₁ often grazes zero, so the plasmon can be many eV wide, and another zero could have counted. Its energy hasn't been tested against measurement."], "structure": {"cell": {"a": 3.595, "b": 11.687, "c": 9.427}, "sites": [["Zr", "4c", 0, 0.0701, 0.25], ["Zr", "8f", 0, 0.3536, 0.0673], ["Pt", "4c", 0, 0.7472, 0.25], ["S", "4a", 0, 0, 0]], "relaxed_in": "r²SCAN", "starting_structure": "a calculated one from the Open Quantum Materials Database"}, "values": {"unscreened_plasma_energy_of_free_electrons_eV": 3.37, "least_unscreened_plasma_energy_over_polarisations_eV": 2.92, "polarisation_of_plasmon_and_onset": "along a", "lowest_plasmon_eV": 17.42, "interband_onset_eV": null, "reflectance_percent": {"450 nm": 48, "550 nm": 57, "633 nm": 58, "650 nm": 58}, "permittivity_at_633_nm": {"ε1": -2.8, "ε2": 23}, "interband_ε2": {"0.5 eV": 62, "0.75 eV": 46, "1 eV": 31, "1.25 eV": 27, "1.5 eV": 30, "2 eV": 22, "3 eV": 10, "5 eV": 9.4}, "plasmonic_quality_−ε1/ε2_at_633_nm": 0.12, "colour_CIELAB": {"L*": 80, "a*": -2, "b*": 9, "C*": 9}, "sunlight_absorbed_by_an_opaque_piece_percent": 42, "daylight_through_a_10_nm_film_percent": 24, "width_of_hyperbolic_range_eV": 0.0, "absorption_of_a_small_sphere_in_water_um2_per_um3": {"400 to 700 nm": 18, "700 to 1350 nm": 4.4}, "mean_interband_ε2_from_800_to_2500_nm": 37}, "ground_state": {"method": "r²SCAN", "program": "dft", "energy_above_hull_meV_per_atom": 0, "magnetic_order": "none"}, "notes_on_the_results": {"notes": ["The free electrons' plasma energy is 3.37 eV (4.1 along a, 2.9 along b and 2.9 along c). The plasmon is given for light polarised along a, where the crystal conducts best. That polarisation's ε₁ first rises through zero at 2.98 eV, but with an ε₂ of 11 that is too damped to count as a plasmon. The lowest zero that is sharp, or has little loss, is the plasmon at 17.42 eV.", "Up to 8 eV, the mean ε₂ of the transitions between bands has a local peak of 11 at 4.3 eV. For light polarised along a, the ε₂ of the transitions between bands is already over 1 at 0.3 eV, the lowest energy that is looked at, so no onset is given. A clear window, in which it stays under 1 just above the plasmon, is looked for only where the plasmon lies under 5 eV.", "At 633 nm, by axis, ε is −4.9 + 22i along a, −5.5 + 23i along b and 2.1 + 22i along c. Depending on the polarisation, it reflects 60% along a, 61% along b and 53% along c, a contrast of 7 points by the unrounded values.", "The absorption of a small sphere of it in water has no strong, clear peak between 0.5 and 5 eV, but rises to 53 μm² per μm³ by 5 eV. The sphere's plasmon needs ε₁ near −3.5 and a small ε₂.", "From 0.63 eV to 2.33 eV, ε₁ is negative for one polarisation and positive for another, and that is the widest of several such stretches. But to count as hyperbolic it has to be larger in size than ε₂ in both, and no such range is 0.05 eV wide. Within that stretch it comes nearest at 1.12 eV, where ε is −16 + 34i along a, 6.1 + 31i along b and 11 + 19i along c."]}, "run_times": {"this_property": ["r²SCAN single point with independent-particle optics (10 atoms, 288 k-points, 144-point k-mesh for the optics, 160 bands, k·p interpolation between the k-points): 1.7 min on 4 vCPUs (AMD EPYC)."]}}